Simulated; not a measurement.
{"formula": "Tm2CdS4", "space_group": "Fd-3m", "property": "a lanthanide's 4f levels, the gap with them, and whether a valence holds", "method": {"name": "r²SCAN+U on the 4f shell, starting from the crystal as relaxed in r²SCAN", "program": "our DFT code", "settings": {"U": 5, "valence": 3}, "run_in": "r²SCAN+U, with Tm³⁺ and U = 5 eV", "in_general": "The crystal is recalculated, unmoved, with U on the 4f electrons, their spins usually parallel, without spin–orbit coupling or multiplets. Gaps are mostly too narrow: at U = 5 eV, EuO gets 0.3 eV in its measured cell, against 0.9 measured (Steeneken, arXiv:1203.6771), and less if relaxed without U. Trivalent ions' 4f levels lie too low against anions' states (empty ones by 1.5–2.5 eV in four oxides), widening Ce³⁺'s gaps. Our DFT code or VASP gives the states and their weights on the 4f shell, and our own scripts steer the shell to its valence and read the levels from those weights.", "caveats": ["This method tends to put a trivalent ion's 4f levels too low against an anion's states. At U = 5 eV, measured gaps put that error at 1.5 to 2.5 eV for the empty levels of four oxides. Filled levels seem at least as far off, and the error may be different beside other anions.", "The U of 5 eV was chosen here among published values, partly by the measured gaps of the lanthanides' sesquioxides, which may have included this crystal.", "Our PAW files hold the 4f electrons of Tm in the core, as those of a trivalent ion, so its 4f moments and levels are left out unless a method treats that shell by name."]}, "notes": ["Which orbitals are filled was chosen by a search in PBEsol+U, which doesn't prove that no filling is lower."], "values": {"band_gap_with_the_4f_electrons_by_r²SCAN+U_in_eV": 1.54, "position_of_the_highest_filled_4f_level_by_r²SCAN+U_in_eV": -4.2, "position_of_the_lowest_empty_4f_level_by_r²SCAN+U_in_eV": 2.2, "whether_the_4f_shell_keeps_its_valence_in_r²SCAN+U": true}, "structure": {"origin_choice": 2, "cell": {"a": 11.113}, "sites": [["Tm", "16c", 0, 0, 0], ["Cd", "8b", 0.375, 0.375, 0.375], ["S", "32e", 0.2422, 0.2422, 0.2422]], "relaxed_in": "r²SCAN", "starting_structure": "a calculated one from the Materials Project"}, "notes_on_the_results": {"notes": ["4f levels: our DFT code calculated the crystal again in r²SCAN+U, with U − J = 5 eV on Tm's 4f electrons, which are in the valence, without spin–orbit coupling and without moving an atom. It started Tm as Tm³⁺, 4f¹², with all 4f spins parallel.", "The shell keeps that count. Its empty orbitals take 0.04 electrons more, by mixing with the neighbours' states.", "The highest filled 4f level is centred 4.2 eV below the top of the filled states that are less than half 4f, and the lowest empty one 2.2 eV above that top. This method tends to put a trivalent ion's 4f levels too low against an anion's states. At U = 5 eV, measured gaps put that error at 1.5 to 2.5 eV for the empty levels of four oxides. Filled levels seem at least as far off, and the error may be different beside other anions.", "Band gap with the 4f electrons: 1.54 eV, from states that are 0% 4f to states that are 0% 4f.", "The spin moment on Tm is 1.99 μB, and the net spin moment 4.00 μB per formula unit. By Hund's rules the free ion has an orbital moment too, which is left out here, and which adds to the spin, for J = 6 and gJ = 7.00 μB."]}, "run_times": {"this_calculation": ["Our DFT code, r²SCAN+U ground state and band edges, after a search of 4f occupations in PBEsol+U (14 atoms, 16 k-points, spin-polarised): 3.9 min on 16 vCPUs (Intel Xeon)."]}}